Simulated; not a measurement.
{"formula": "Ti3N", "space_group": "R-3c", "property": "phonon-limited electrical resistivity", "method": {"name": "Harmonic phonons and their coupling to the electrons by linear response in r²SCAN, without spin–orbit coupling, and then the Boltzmann equation, whose result our own script scales to the converged plasma energy", "program": "dft", "known_error": "In our tests it gave 0.35 to 1.6 times the measured resistivities of 37 compounds, and typically 0.85 times."}, "notes": ["The mesh of phonons stands for a supercell 13 Å wide. The electrons' smearing of 0.4 eV, with which the phonons were calculated, can hide a weak charge-density wave. For the sums over the Fermi surface, the phonons and their coupling were interpolated onto a much denser mesh.", "The resistivity that is given without an axis is the inverse of the conductivity's mean over directions, the mean free path is a mean too, and the plasma energy a root mean square.", "Spin fluctuations are left out, and if they are strong here they would add to the resistivity.", "In our tests on 20 superconductors, λ in r²SCAN was typically 1.5 times the value inferred from experiment."], "caution": "Some of these results are doubtful; see the notes after them.", "structure": {"cell": {"a": 5.131, "c": 14.483}, "sites": [["Ti", "18e", 0.3463, 0, 0.25], ["N", "6b", 0, 0, 0]], "relaxed_in": "r²SCAN", "starting_structure": "a calculated one, made by putting other elements into a structure from the Materials Project or the Crystallography Open Database and relaxing it with the learned potential PET-OMat"}, "values": {"resistivity_300K_microohm_cm": 81, "resistivity_by_axis_300K_microohm_cm": {"a": 110, "c": 54}, "resistivity_rise_300K_percent_per_K": 0.41, "resistivity_77K_microohm_cm": 7.7, "resistivity_of_8nm_wire_along_best_of_three_axes_300K_microohm_cm": 62, "current_weighted_mean_free_path_300K_nm": 2.0, "drude_lifetime_300K_fs": 7.8, "electronic_thermal_conductivity_by_wiedemann_franz_300K_W_per_m_K": 9.0, "plasma_energy_eV": 2.8, "plasma_energy_by_axis_eV": {"a": 2.4, "c": 3.4}, "root_mean_square_fermi_speed_1e6_m_per_s": 0.23, "states_of_both_spins_at_fermi_level_per_eV_per_atom": 0.76, "electron_phonon_coupling_lambda": 0.56, "transport_electron_phonon_coupling": 0.59, "phonon_energy_below_which_half_of_the_transport_coupling_lies_meV": 26, "phonon_energy_below_which_half_of_the_resistivity_at_77K_lies_meV": 22}, "ground_state": {"method": "r²SCAN", "program": "dft", "energy_above_hull_meV_per_atom": 27, "magnetic_order": "none"}, "notes_on_the_results": {"notes": ["In μΩ cm, the resistivity is 1207 times the transport coupling, λ_tr, over the square of the plasma energy in eV, times 0.88 for how fully 300 K excites the phonons, and times 1.00 for the rest: the current favours the states that scatter least, and the bands change within kT of the Fermi level. The rise with temperature and the value at 77 K are by Ziman's formula, which at 77 K lay 10 to 80% above the full Boltzmann equation in our tests.", "The mean free path is so short that a real crystal's resistivity would begin to saturate, below the value given. The wire is a square one along c, the best of three directions at right angles, whose walls scatter every electron diffusely. Wires in other directions may differ: in our two tests on cubic metals, they gave up to 7% more in NiAl, and about twice as much in ReO₃.", "The mean free path isn't scaled to the converged plasma energy, and its convergence with the mesh for the Fermi surface wasn't checked. With an eighth of the points on the mesh for the Fermi surface, the resistivity comes out within 1%, and the wire's differs by 1%. The full mesh's density of states is within 3% of the converged one. The phonons' own mesh wasn't refined. At q = (0, 0, 1.5) and q = (0.5, 0, 0.5) in the reciprocal axes of the cell that is given, where a distortion would double the primitive cell, the phonons are merely interpolated, so an instability there could be missed.", "The remaining notes are on the crystal's structure and ground state.", "Another structure of this formula, one from Alexandria in space group P6_322, lies 13 meV per atom below the crystal."]}, "run_times": {"this_property": ["r²SCAN single point, 2 runs (8 atoms): 4 s (108 k-points) and 5 s (800 k-points) on 4 vCPUs.", "r²SCAN relaxation (8 atoms, 432 k-points, 4 steps): 7 s on 4 vCPUs (Intel Xeon 6975P-C).", "r²SCAN DFPT electron–phonon coupling with its ground state, Boltzmann resistivity and Eliashberg equations (8 atoms, 432 k-points, 16-point q-mesh, 8,192-point fine k- and q-mesh): 26 min on 60 vCPUs (Intel Xeon).", "Together these used 26 vCPU-hours."]}}